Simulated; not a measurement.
{"material": "amorphous Hf₀.₇P₀.₃O₂.₁₅ on GaN", "family": "amorphous insulators on GaN and silicon carbide", "design": {"channel": "GaN", "host": "Hf", "guest": "P", "share": 0.3, "nitrogen": 0}, "what": "one periodic stack of amorphous Hf₀.₇P₀.₃O₂.₁₅ and GaN(0001), with two interfaces", "formula": "Ga120Hf24H18N120O82P10", "method": "Quenched from the melt with the learned potential PET-MAD, and partly relaxed in r²SCAN with the channel's inner planes held. The barriers use this stack's line-up, HSE06 edges for the channel, and dielectric-dependent PBE0 edges for the vibrating glass. The channel is two mirrored halves, whose backs are capped with hydrogen and face each other across a gap.", "check_against_measurements": {"summary": "Barriers for holes were compared with 18 photoemission values from three groups, mostly of simple oxides on GaN. A change of insulator within one group's values was 0.63 eV off, against 1.03 eV for predicting no change, but among the metal oxides alone it was hardly better than predicting no change. Barriers for electrons failed the same check (1.6 eV off, no better than no change), and oxynitrides, the interface's own dipole and the other properties are unchecked.", "properties": {"barrier for holes": {"bar": "missed, with an error in a change of 0.63 eV, where 0.5 was allowed and predicting no change gives 1.03", "least_change_taken_as_resolved": "0.65 eV"}}, "failed": {"barrier for electrons": "an error in a change of 1.63 eV, against a bar of 0.50 and 1.60 for predicting no change"}}, "known_limit": "Against 12 measured cases on GaN and SiC, ten of this method's conduction edges were within about 0.8 eV, as often high as low. MgO's was about 3 eV too low, and that of an oxide of Al and Ti 1.5 eV too high. So a change in the barrier for electrons between insulators was no better than predicting none.", "caveats": ["By our own rule, a cell is partly crystallised if its cations' strongest Bragg peak is over half a perfect crystal's. Glassy ones have 0.15 to 0.4 of it, and some lie between.", "The hybrid's gaps of these glasses can miss those of real films by about 2 eV either way. Silica's is 9.9 eV against a measured 8.9 (Afanas'ev and Stesmans, 2000), and MgO's barriers on GaN are 2.3 eV for holes and 0.1 for electrons, against a measured 1.2 and 2.8 (Supardan and colleagues, 2019)."], "against_photoemission": "This very pair wasn't compared. In the check's HfO₂ on GaN, the barrier for holes is 0.31 eV above the median of 2 series of measurements (whose values span 1.3 eV). This design may miss by another amount.", "quench_ps": 13.8, "partly_crystallised": false, "strongest_bragg_peak_of_the_cations": 0.283, "barriers_ev": {"electrons": 1.985, "holes": 2.078}, "r2scan_gap_at_one_k_point_ev": 2.119, "largest_force_left_ev_angstrom": 0.076, "structure_from_learned_potential": {"lattice_angstrom": [[9.567, 5.524, 0.0], [-9.567, 5.524, 0.0], [0.0, 0.0, 46.144]], "sites_fractional": [["Ga", 0.0027, 0.5013, 0.61], ["Ga", 0.171, 0.8391, 0.6073], ["Ga", 0.0015, 0.9945, 0.6087], ["Ga", 0.1654, 0.3317, 0.6079], ["Ga", 0.3352, 0.6662, 0.6065], ["Ga", 0.3394, 0.1692, 0.6095], ["Ga", 0.499, 0.5008, 0.6079], ["Ga", 0.6692, 0.8319, 0.6077], ["Ga", 0.5025, 0.9999, 0.6047], ["Ga", 0.6692, 0.3317, 0.6083], ["Ga", 0.8304, 0.6623, 0.6073], ["Ga", 0.8343, 0.166, 0.6064], ["N", 0.1674, 0.6687, 0.5954], ["N", 0.3357, 0.0028, 0.5932], ["N", 0.1684, 0.1635, 0.5957], ["N", 0.3324, 0.4988, 0.5933], ["N", 0.5027, 0.8321, 0.5932], ["N", 0.5041, 0.3361, 0.5947], ["N", 0.6654, 0.666, 0.5931], ["N", 0.8371, 0.9981, 0.5947], ["N", 0.668, 0.1669, 0.5926], ["N", 0.8358, 0.4973, 0.5946], ["N", 0.9998, 0.829, 0.5939], ["N", 0.0019, 0.3363, 0.5939], ["Ga", 0.166, 0.6665, 0.5522], ["Ga", 0.3334, 0.0008, 0.5514], ["Ga", 0.1671, 0.1661, 0.5526], ["Ga", 0.3334, 0.4996, 0.5515], ["Ga", 0.5007, 0.8329, 0.5513], ["Ga", 0.5007, 0.3338, 0.5522], ["Ga", 0.6661, 0.6664, 0.5515], ["Ga", 0.834, 0.9994, 0.552], ["Ga", 0.6671, 0.1674, 0.5511], ["Ga", 0.8338, 0.4992, 0.5522], ["Ga", 0.9997, 0.8326, 0.5518], ["Ga", 0.0007, 0.3346, 0.5519], ["N", 0.0, 0.5, 0.5379], ["N", 0.1667, 0.8333, 0.5379], ["N", 0.0, 0.0, 0.5379], ["N", 0.1667, 0.3333, 0.5379], ["N", 0.3333, 0.6667, 0.5379], ["N", 0.3333, 0.1667, 0.5379], ["N", 0.5, 0.5, 0.5379], ["N", 0.6667, 0.8333, 0.5379], ["N", 0.5, 0.0, 0.5379], ["N", 0.6667, 0.3333, 0.5379], ["N", 0.8333, 0.6667, 0.5379], ["N", 0.8333, 0.1667, 0.5379], ["Ga", 0.0, 0.5, 0.4955], ["Ga", 0.1667, 0.8333, 0.4955], ["Ga", 0.0, 0.0, 0.4955], ["Ga", 0.1667, 0.3333, 0.4955], ["Ga", 0.3333, 0.6667, 0.4955], ["Ga", 0.3333, 0.1667, 0.4955], ["Ga", 0.5, 0.5, 0.4955], ["Ga", 0.6667, 0.8333, 0.4955], ["Ga", 0.5, 0.0, 0.4955], ["Ga", 0.6667, 0.3333, 0.4955], ["Ga", 0.8333, 0.6667, 0.4955], ["Ga", 0.8333, 0.1667, 0.4955], ["N", 0.1667, 0.6667, 0.4816], ["N", 0.3333, 1.0, 0.4816], ["N", 0.1667, 0.1667, 0.4816], ["N", 0.3333, 0.5, 0.4816], ["N", 0.5, 0.8333, 0.4816], ["N", 0.5, 0.3333, 0.4816], ["N", 0.6667, 0.6667, 0.4816], ["N", 0.8333, 1.0, 0.4816], ["N", 0.6667, 0.1667, 0.4816], ["N", 0.8333, 0.5, 0.4816], ["N", 0.0, 0.8333, 0.4816], ["N", 1.0, 0.3333, 0.4816], ["Ga", 0.1667, 0.6667, 0.4392], ["Ga", 0.3333, 1.0, 0.4392], ["Ga", 0.1667, 0.1667, 0.4392], ["Ga", 0.3333, 0.5, 0.4392], ["Ga", 0.5, 0.8333, 0.4392], ["Ga", 0.5, 0.3333, 0.4392], ["Ga", 0.6667, 0.6667, 0.4392], ["Ga", 0.8333, 1.0, 0.4392], ["Ga", 0.6667, 0.1667, 0.4392], ["Ga", 0.8333, 0.5, 0.4392], ["Ga", 0.0, 0.8333, 0.4392], ["Ga", 1.0, 0.3333, 0.4392], ["N", 0.0, 0.5, 0.4253], ["N", 0.1667, 0.8333, 0.4253], ["N", 0.0, 0.0, 0.4253], ["N", 0.1667, 0.3333, 0.4253], ["N", 0.3333, 0.6667, 0.4253], ["N", 0.3333, 0.1667, 0.4253], ["N", 0.5, 0.5, 0.4253], ["N", 0.6667, 0.8333, 0.4253], ["N", 0.5, 0.0, 0.4253], ["N", 0.6667, 0.3333, 0.4253], ["N", 0.8333, 0.6667, 0.4253], ["N", 0.8333, 0.1667, 0.4253], ["Ga", 0.0, 0.5, 0.3829], ["Ga", 0.1667, 0.8333, 0.3829], ["Ga", 0.0, 0.0, 0.3829], ["Ga", 0.1667, 0.3333, 0.3829], ["Ga", 0.3333, 0.6667, 0.3829], ["Ga", 0.3333, 0.1667, 0.3829], ["Ga", 0.5, 0.5, 0.3829], ["Ga", 0.6667, 0.8333, 0.3829], ["Ga", 0.5, 0.0, 0.3829], ["Ga", 0.6667, 0.3333, 0.3829], ["Ga", 0.8333, 0.6667, 0.3829], ["Ga", 0.8333, 0.1667, 0.3829], ["N", 0.1667, 0.6667, 0.369], ["N", 0.3333, 1.0, 0.369], ["N", 0.1667, 0.1667, 0.369], ["N", 0.3333, 0.5, 0.369], ["N", 0.5, 0.8333, 0.369], ["N", 0.5, 0.3333, 0.369], ["N", 0.6667, 0.6667, 0.369], ["N", 0.8333, 1.0, 0.369], ["N", 0.6667, 0.1667, 0.369], ["N", 0.8333, 0.5, 0.369], ["N", 0.0, 0.8333, 0.369], ["N", 1.0, 0.3333, 0.369], ["H", 0.3333, 1.0, 0.3469], ["H", 0.1667, 0.1667, 0.3469], ["H", 0.3333, 0.5, 0.3469], ["H", 0.5, 0.8333, 0.3469], ["H", 0.6667, 0.6667, 0.3469], ["H", 0.6667, 0.1667, 0.3469], ["H", 0.8333, 0.5, 0.3469], ["H", 0.0, 0.8333, 0.3469], ["H", 1.0, 0.3333, 0.3469], ["Ga", 0.003, 0.4967, 0.9991], ["Ga", 0.1713, 0.8348, 0.0002], ["Ga", 0.9987, 0.9961, 0.0008], ["Ga", 0.1704, 0.3322, 0.0009], ["Ga", 0.3366, 0.6654, 0.9978], ["Ga", 0.3356, 0.1682, 0.9996], ["Ga", 0.5107, 0.5057, 0.9958], ["Ga", 0.6647, 0.8314, 0.0016], ["Ga", 0.4998, 0.9961, 0.9994], ["Ga", 0.6676, 0.3279, 0.0], ["Ga", 0.8412, 0.6637, 0.0037], ["Ga", 0.8342, 0.1612, 0.9997], ["N", 0.1691, 0.6653, 0.0127], ["N", 0.3354, 0.0016, 0.0143], ["N", 0.1664, 0.1645, 0.0135], ["N", 0.3424, 0.5012, 0.0123], ["N", 0.4953, 0.8299, 0.0146], ["N", 0.5031, 0.337, 0.0127], ["N", 0.6723, 0.6655, 0.0138], ["N", 0.833, 0.9968, 0.0145], ["N", 0.668, 0.1622, 0.0133], ["N", 0.837, 0.493, 0.0147], ["N", 0.005, 0.8332, 0.0152], ["N", 0.0004, 0.3291, 0.0136], ["Ga", 0.1674, 0.6666, 0.0555], ["Ga", 0.3338, 0.0004, 0.0561], ["Ga", 0.167, 0.1664, 0.0561], ["Ga", 0.336, 0.5013, 0.0552], ["Ga", 0.4983, 0.8328, 0.0563], ["Ga", 0.5004, 0.3347, 0.0553], ["Ga", 0.6663, 0.6657, 0.0561], ["Ga", 0.8332, 0.9997, 0.0564], ["Ga", 0.6667, 0.1657, 0.0558], ["Ga", 0.8341, 0.4982, 0.0566], ["Ga", 0.0014, 0.8339, 0.0569], ["Ga", 0.9996, 0.3327, 0.056], ["N", 0.0, 0.5, 0.0702], ["N", 0.1667, 0.8333, 0.0702], ["N", 0.0, 0.0, 0.0702], ["N", 0.1667, 0.3333, 0.0702], ["N", 0.3333, 0.6667, 0.0702], ["N", 0.3333, 0.1667, 0.0702], ["N", 0.5, 0.5, 0.0702], ["N", 0.6667, 0.8333, 0.0702], ["N", 0.5, 0.0, 0.0702], ["N", 0.6667, 0.3333, 0.0702], ["N", 0.8333, 0.6667, 0.0702], ["N", 0.8333, 0.1667, 0.0702], ["Ga", 0.0, 0.5, 0.1126], ["Ga", 0.1667, 0.8333, 0.1126], ["Ga", 0.0, 0.0, 0.1126], ["Ga", 0.1667, 0.3333, 0.1126], ["Ga", 0.3333, 0.6667, 0.1126], ["Ga", 0.3333, 0.1667, 0.1126], ["Ga", 0.5, 0.5, 0.1126], ["Ga", 0.6667, 0.8333, 0.1126], ["Ga", 0.5, 0.0, 0.1126], ["Ga", 0.6667, 0.3333, 0.1126], ["Ga", 0.8333, 0.6667, 0.1126], ["Ga", 0.8333, 0.1667, 0.1126], ["N", 0.1667, 0.6667, 0.1264], ["N", 0.3333, 1.0, 0.1264], ["N", 0.1667, 0.1667, 0.1264], ["N", 0.3333, 0.5, 0.1264], ["N", 0.5, 0.8333, 0.1264], ["N", 0.5, 0.3333, 0.1264], ["N", 0.6667, 0.6667, 0.1264], ["N", 0.8333, 1.0, 0.1264], ["N", 0.6667, 0.1667, 0.1264], ["N", 0.8333, 0.5, 0.1264], ["N", 0.0, 0.8333, 0.1264], ["N", 1.0, 0.3333, 0.1264], ["Ga", 0.1667, 0.6667, 0.1689], ["Ga", 0.3333, 1.0, 0.1689], ["Ga", 0.1667, 0.1667, 0.1689], ["Ga", 0.3333, 0.5, 0.1689], ["Ga", 0.5, 0.8333, 0.1689], ["Ga", 0.5, 0.3333, 0.1689], ["Ga", 0.6667, 0.6667, 0.1689], ["Ga", 0.8333, 1.0, 0.1689], ["Ga", 0.6667, 0.1667, 0.1689], ["Ga", 0.8333, 0.5, 0.1689], ["Ga", 0.0, 0.8333, 0.1689], ["Ga", 1.0, 0.3333, 0.1689], ["N", 0.0, 0.5, 0.1827], ["N", 0.1667, 0.8333, 0.1827], ["N", 0.0, 0.0, 0.1827], ["N", 0.1667, 0.3333, 0.1827], ["N", 0.3333, 0.6667, 0.1827], ["N", 0.3333, 0.1667, 0.1827], ["N", 0.5, 0.5, 0.1827], ["N", 0.6667, 0.8333, 0.1827], ["N", 0.5, 0.0, 0.1827], ["N", 0.6667, 0.3333, 0.1827], ["N", 0.8333, 0.6667, 0.1827], ["N", 0.8333, 0.1667, 0.1827], ["Ga", 0.0, 0.5, 0.2251], ["Ga", 0.1667, 0.8333, 0.2251], ["Ga", 0.0, 0.0, 0.2251], ["Ga", 0.1667, 0.3333, 0.2251], ["Ga", 0.3333, 0.6667, 0.2251], ["Ga", 0.3333, 0.1667, 0.2251], ["Ga", 0.5, 0.5, 0.2251], ["Ga", 0.6667, 0.8333, 0.2251], ["Ga", 0.5, 0.0, 0.2251], ["Ga", 0.6667, 0.3333, 0.2251], ["Ga", 0.8333, 0.6667, 0.2251], ["Ga", 0.8333, 0.1667, 0.2251], ["N", 0.1667, 0.6667, 0.239], ["N", 0.3333, 1.0, 0.239], ["N", 0.1667, 0.1667, 0.239], ["N", 0.3333, 0.5, 0.239], ["N", 0.5, 0.8333, 0.239], ["N", 0.5, 0.3333, 0.239], ["N", 0.6667, 0.6667, 0.239], ["N", 0.8333, 1.0, 0.239], ["N", 0.6667, 0.1667, 0.239], ["N", 0.8333, 0.5, 0.239], ["N", 0.0, 0.8333, 0.239], ["N", 1.0, 0.3333, 0.239], ["H", 0.3333, 1.0, 0.2611], ["H", 0.1667, 0.1667, 0.2611], ["H", 0.3333, 0.5, 0.2611], ["H", 0.5, 0.8333, 0.2611], ["H", 0.6667, 0.6667, 0.2611], ["H", 0.6667, 0.1667, 0.2611], ["H", 0.8333, 0.5, 0.2611], ["H", 0.0, 0.8333, 0.2611], ["H", 1.0, 0.3333, 0.2611], ["O", 0.9053, 0.283, 0.7478], ["P", 0.0909, 0.9112, 0.6672], ["P", 0.7649, 0.4842, 0.88], ["O", 0.5889, 0.8999, 0.8064], ["Hf", 0.6596, 0.6415, 0.6723], ["O", 0.9455, 0.2409, 0.6971], ["O", 0.1549, 0.717, 0.7332], ["O", 0.1743, 0.354, 0.961], ["O", 0.3782, 0.7227, 0.7488], ["O", 0.2049, 0.5568, 0.6962], ["O", 0.1745, 0.3496, 0.6468], ["Hf", 0.5626, 0.0757, 0.7326], ["O", 0.4664, 0.1213, 0.9042], ["O", 0.9715, 0.9933, 0.8106], ["P", 0.7609, 0.7348, 0.738], ["Hf", 0.9889, 0.8257, 0.94], ["Hf", 0.855, 0.7853, 0.835], ["O", 0.4826, 0.515, 0.6477], ["O", 0.6268, 0.1023, 0.7743], ["P", 0.0221, 0.3717, 0.7718], ["O", 0.2218, 0.7514, 0.7848], ["O", 0.3369, 0.1672, 0.9601], ["O", 0.7219, 0.1441, 0.824], ["O", 0.0023, 0.2392, 0.8581], ["O", 0.1637, 0.4379, 0.7572], ["Hf", 0.3769, 0.5411, 0.7424], ["O", 0.6205, 0.4786, 0.6976], ["O", 0.6096, 0.8039, 0.9646], ["O", 0.8626, 0.5256, 0.9057], ["O", 0.6083, 0.6407, 0.7483], ["O", 0.7445, 0.9505, 0.9179], ["O", 0.4462, 0.1707, 0.7135], ["O", 0.0682, 0.8621, 0.7656], ["Hf", 0.0298, 0.0112, 0.7692], ["O", 0.155, 0.9273, 0.909], ["O", 0.6287, 0.3886, 0.7639], ["O", 0.6789, 0.3443, 0.9607], ["O", 0.3465, 0.741, 0.8414], ["O", 0.5052, 0.9916, 0.6446], ["O", 0.2262, 0.145, 0.7571], ["Hf", 0.5133, 0.4983, 0.862], ["O", 0.1617, 0.4569, 0.9151], ["O", 0.7419, 0.0535, 0.7261], ["Hf", 0.2765, 0.1851, 0.7177], ["Hf", 0.9864, 0.6766, 0.7823], ["O", 0.8284, 0.129, 0.96], ["O", 0.8299, 0.8647, 0.7566], ["O", 0.7925, 0.6012, 0.8586], ["P", 0.5948, 0.0409, 0.8049], ["O", 0.8348, 0.6433, 0.7413], ["O", 0.5249, 0.3913, 0.8287], ["O", 0.0364, 0.483, 0.9591], ["P", 0.1673, 0.4799, 0.9481], ["O", 0.7929, 0.7243, 0.9207], ["O", 0.1824, 0.1321, 0.8808], ["Hf", 0.1372, 0.2902, 0.8896], ["O", 0.8359, 0.1783, 0.645], ["O", 0.6565, 0.8198, 0.6485], ["O", 0.6747, 0.3016, 0.6487], ["O", 0.7383, 0.3506, 0.8649], ["Hf", 0.2682, 0.8477, 0.827], ["O", 0.9987, 0.2586, 0.7942], ["Hf", 0.7154, 0.4318, 0.7254], ["P", 0.8346, 0.1028, 0.9279], ["O", 0.9043, 0.4806, 0.7062], ["O", 0.5434, 0.6842, 0.8852], ["O", 0.3423, 0.6759, 0.6471], ["O", 0.3805, 0.1786, 0.6484], ["O", 0.0152, 0.7748, 0.6843], ["O", 0.8047, 0.655, 0.7987], ["O", 0.9973, 0.1188, 0.7348], ["Hf", 0.0769, 0.629, 0.6921], ["O", 0.6863, 0.2439, 0.7035], ["O", 0.4742, 0.987, 0.9604], ["O", 0.9958, 0.5054, 0.6515], ["O", 0.6059, 0.6574, 0.8302], ["O", 0.8789, 0.6481, 0.9643], ["O", 0.7896, 0.6388, 0.6453], ["Hf", 0.8905, 0.1111, 0.8288], ["O", 0.3689, 0.9413, 0.7497], ["O", 0.7779, 0.916, 0.8466], ["O", 0.3181, 0.41, 0.8697], ["O", 0.0009, 0.9508, 0.6485], ["Hf", 0.3487, 0.0253, 0.9392], ["O", 0.5721, 0.9696, 0.8689], ["P", 0.145, 0.9807, 0.8782], ["O", 0.2469, 0.9638, 0.8584], ["Hf", 0.5514, 0.8028, 0.8493], ["O", 0.1915, 0.8864, 0.6474], ["O", 0.4872, 0.6655, 0.6944], ["O", 0.3199, 0.3834, 0.7103], ["Hf", 0.5874, 0.5, 0.7933], ["O", 0.7767, 0.1857, 0.9111], ["Hf", 0.5022, 0.8247, 0.6695], ["P", 0.8954, 0.1661, 0.7258], ["O", 0.98, 0.4792, 0.7808], ["O", 0.4532, 0.0231, 0.8148], ["Hf", 0.6284, 0.744, 0.9274], ["O", 0.7701, 0.7747, 0.7061], ["O", 0.565, 0.5419, 0.9546], ["O", 0.4077, 0.4679, 0.7772], ["O", 0.3001, 0.6187, 0.9572], ["Hf", 0.6281, 0.1517, 0.8837], ["Hf", 0.3086, 0.4887, 0.6724], ["Hf", 0.7162, 0.5069, 0.9397], ["O", 0.4891, 0.9596, 0.6972], ["Hf", 0.5087, 0.1449, 0.6701], ["O", 0.1675, 0.0291, 0.6896], ["Hf", 0.8517, 0.3201, 0.6709], ["P", 0.2826, 0.7842, 0.7535], ["O", 0.9838, 0.1555, 0.9175], ["O", 0.9745, 0.9605, 0.9617], ["O", 0.1684, 0.8527, 0.9598], ["O", 0.6188, 0.4506, 0.8946], ["O", 0.049, 0.7584, 0.8218], ["O", 0.9948, 0.8869, 0.868]]}, "structure_after_r2scan": {"lattice_angstrom": [[9.567, 5.524, 0.0], [-9.567, 5.524, 0.0], [0.0, 0.0, 46.144]], "sites_fractional": [["Ga", 0.001, 0.5032, 0.61], ["Ga", 0.1682, 0.8405, 0.6077], ["Ga", 0.999, 0.996, 0.6086], ["Ga", 0.1633, 0.3331, 0.6081], ["Ga", 0.3333, 0.6685, 0.6064], ["Ga", 0.3365, 0.1707, 0.6093], ["Ga", 0.4968, 0.5027, 0.6083], ["Ga", 0.6672, 0.8342, 0.608], ["Ga", 0.5008, 0.0019, 0.6047], ["Ga", 0.6665, 0.3329, 0.6079], ["Ga", 0.8281, 0.6638, 0.6079], ["Ga", 0.8328, 0.1687, 0.607], ["N", 0.1656, 0.6708, 0.5954], ["N", 0.3332, 0.0037, 0.5935], ["N", 0.166, 0.1651, 0.5956], ["N", 0.3305, 0.5005, 0.5935], ["N", 0.5012, 0.8341, 0.5934], ["N", 0.5016, 0.3379, 0.5948], ["N", 0.6634, 0.6678, 0.5936], ["N", 0.8351, 0.0005, 0.595], ["N", 0.6664, 0.1685, 0.5926], ["N", 0.8338, 0.4991, 0.5948], ["N", 0.9977, 0.8302, 0.5941], ["N", 0.0003, 0.3381, 0.594], ["Ga", 0.1657, 0.6668, 0.5522], ["Ga", 0.333, 0.0008, 0.5515], ["Ga", 0.1668, 0.1665, 0.5525], ["Ga", 0.3332, 0.4998, 0.5517], ["Ga", 0.5006, 0.8332, 0.5513], ["Ga", 0.5004, 0.3342, 0.5522], ["Ga", 0.6659, 0.6666, 0.5518], ["Ga", 0.8336, 0.9999, 0.5521], ["Ga", 0.6671, 0.1676, 0.5511], ["Ga", 0.8336, 0.4997, 0.5523], ["Ga", 0.9994, 0.8326, 0.5519], ["Ga", 0.0004, 0.3347, 0.552], ["N", 0.0, 0.5, 0.5379], ["N", 0.1667, 0.8333, 0.5379], ["N", 0.0, 0.0, 0.5379], ["N", 0.1667, 0.3333, 0.5379], ["N", 0.3333, 0.6667, 0.5379], ["N", 0.3333, 0.1667, 0.5379], ["N", 0.5, 0.5, 0.5379], ["N", 0.6667, 0.8333, 0.5379], ["N", 0.5, 0.0, 0.5379], ["N", 0.6667, 0.3333, 0.5379], ["N", 0.8333, 0.6667, 0.5379], ["N", 0.8333, 0.1667, 0.5379], ["Ga", 0.0, 0.5, 0.4955], ["Ga", 0.1667, 0.8333, 0.4955], ["Ga", 0.0, 0.0, 0.4955], ["Ga", 0.1667, 0.3333, 0.4955], ["Ga", 0.3333, 0.6667, 0.4955], ["Ga", 0.3333, 0.1667, 0.4955], ["Ga", 0.5, 0.5, 0.4955], ["Ga", 0.6667, 0.8333, 0.4955], ["Ga", 0.5, 0.0, 0.4955], ["Ga", 0.6667, 0.3333, 0.4955], ["Ga", 0.8333, 0.6667, 0.4955], ["Ga", 0.8333, 0.1667, 0.4955], ["N", 0.1667, 0.6667, 0.4816], ["N", 0.3333, 1.0, 0.4816], ["N", 0.1667, 0.1667, 0.4816], ["N", 0.3333, 0.5, 0.4816], ["N", 0.5, 0.8333, 0.4816], ["N", 0.5, 0.3333, 0.4816], ["N", 0.6667, 0.6667, 0.4816], ["N", 0.8333, 1.0, 0.4816], ["N", 0.6667, 0.1667, 0.4816], ["N", 0.8333, 0.5, 0.4816], ["N", 0.0, 0.8333, 0.4816], ["N", 1.0, 0.3333, 0.4816], ["Ga", 0.1667, 0.6667, 0.4392], ["Ga", 0.3333, 1.0, 0.4392], ["Ga", 0.1667, 0.1667, 0.4392], ["Ga", 0.3333, 0.5, 0.4392], ["Ga", 0.5, 0.8333, 0.4392], ["Ga", 0.5, 0.3333, 0.4392], ["Ga", 0.6667, 0.6667, 0.4392], ["Ga", 0.8333, 1.0, 0.4392], ["Ga", 0.6667, 0.1667, 0.4392], ["Ga", 0.8333, 0.5, 0.4392], ["Ga", 0.0, 0.8333, 0.4392], ["Ga", 1.0, 0.3333, 0.4392], ["N", 0.0, 0.5, 0.4253], ["N", 0.1667, 0.8333, 0.4253], ["N", 0.0, 0.0, 0.4253], ["N", 0.1667, 0.3333, 0.4253], ["N", 0.3333, 0.6667, 0.4253], ["N", 0.3333, 0.1667, 0.4253], ["N", 0.5, 0.5, 0.4253], ["N", 0.6667, 0.8333, 0.4253], ["N", 0.5, 0.0, 0.4253], ["N", 0.6667, 0.3333, 0.4253], ["N", 0.8333, 0.6667, 0.4253], ["N", 0.8333, 0.1667, 0.4253], ["Ga", 0.0, 0.5, 0.3829], ["Ga", 0.1667, 0.8333, 0.3829], ["Ga", 0.0, 0.0, 0.3829], ["Ga", 0.1667, 0.3333, 0.3829], ["Ga", 0.3333, 0.6667, 0.3829], ["Ga", 0.3333, 0.1667, 0.3829], ["Ga", 0.5, 0.5, 0.3829], ["Ga", 0.6667, 0.8333, 0.3829], ["Ga", 0.5, 0.0, 0.3829], ["Ga", 0.6667, 0.3333, 0.3829], ["Ga", 0.8333, 0.6667, 0.3829], ["Ga", 0.8333, 0.1667, 0.3829], ["N", 0.1667, 0.6667, 0.369], ["N", 0.3333, 1.0, 0.369], ["N", 0.1667, 0.1667, 0.369], ["N", 0.3333, 0.5, 0.369], ["N", 0.5, 0.8333, 0.369], ["N", 0.5, 0.3333, 0.369], ["N", 0.6667, 0.6667, 0.369], ["N", 0.8333, 1.0, 0.369], ["N", 0.6667, 0.1667, 0.369], ["N", 0.8333, 0.5, 0.369], ["N", 0.0, 0.8333, 0.369], ["N", 1.0, 0.3333, 0.369], ["H", 0.3333, 1.0, 0.3469], ["H", 0.1667, 0.1667, 0.3469], ["H", 0.3333, 0.5, 0.3469], ["H", 0.5, 0.8333, 0.3469], ["H", 0.6667, 0.6667, 0.3469], ["H", 0.6667, 0.1667, 0.3469], ["H", 0.8333, 0.5, 0.3469], ["H", 0.0, 0.8333, 0.3469], ["H", 1.0, 0.3333, 0.3469], ["Ga", 0.002, 0.4979, 0.9996], ["Ga", 0.1693, 0.8355, 0.0002], ["Ga", 0.9977, 0.9975, 0.0008], ["Ga", 0.169, 0.3334, 0.001], ["Ga", 0.3353, 0.6664, 0.9984], ["Ga", 0.3349, 0.1687, 0.9999], ["Ga", 0.5079, 0.5059, 0.9963], ["Ga", 0.6637, 0.8321, 0.0015], ["Ga", 0.4982, 0.9968, 0.9994], ["Ga", 0.6665, 0.3302, 1.0], ["Ga", 0.8388, 0.6642, 0.0036], ["Ga", 0.8319, 0.1628, 1.0], ["N", 0.1682, 0.6666, 0.013], ["N", 0.3339, 0.0016, 0.0144], ["N", 0.1656, 0.1658, 0.0134], ["N", 0.3402, 0.502, 0.0127], ["N", 0.495, 0.8309, 0.0146], ["N", 0.5017, 0.3376, 0.0129], ["N", 0.6708, 0.6664, 0.0139], ["N", 0.832, 0.9985, 0.0143], ["N", 0.6661, 0.1637, 0.0133], ["N", 0.8363, 0.4946, 0.0146], ["N", 0.0032, 0.8339, 0.0151], ["N", 0.999, 0.3298, 0.0137], ["Ga", 0.1673, 0.667, 0.0556], ["Ga", 0.3336, 0.0003, 0.0561], ["Ga", 0.1668, 0.1665, 0.056], ["Ga", 0.3357, 0.5012, 0.0554], ["Ga", 0.4983, 0.833, 0.0563], ["Ga", 0.5002, 0.3348, 0.0554], ["Ga", 0.6662, 0.6659, 0.0562], ["Ga", 0.8331, 0.9999, 0.0564], ["Ga", 0.6662, 0.166, 0.0558], ["Ga", 0.8339, 0.4984, 0.0566], ["Ga", 0.0011, 0.8339, 0.0568], ["Ga", 0.9994, 0.3327, 0.0561], ["N", 0.0, 0.5, 0.0702], ["N", 0.1667, 0.8333, 0.0702], ["N", 0.0, 0.0, 0.0702], ["N", 0.1667, 0.3333, 0.0702], ["N", 0.3333, 0.6667, 0.0702], ["N", 0.3333, 0.1667, 0.0702], ["N", 0.5, 0.5, 0.0702], ["N", 0.6667, 0.8333, 0.0702], ["N", 0.5, 0.0, 0.0702], ["N", 0.6667, 0.3333, 0.0702], ["N", 0.8333, 0.6667, 0.0702], ["N", 0.8333, 0.1667, 0.0702], ["Ga", 0.0, 0.5, 0.1126], ["Ga", 0.1667, 0.8333, 0.1126], ["Ga", 0.0, 0.0, 0.1126], ["Ga", 0.1667, 0.3333, 0.1126], ["Ga", 0.3333, 0.6667, 0.1126], ["Ga", 0.3333, 0.1667, 0.1126], ["Ga", 0.5, 0.5, 0.1126], ["Ga", 0.6667, 0.8333, 0.1126], ["Ga", 0.5, 0.0, 0.1126], ["Ga", 0.6667, 0.3333, 0.1126], ["Ga", 0.8333, 0.6667, 0.1126], ["Ga", 0.8333, 0.1667, 0.1126], ["N", 0.1667, 0.6667, 0.1264], ["N", 0.3333, 1.0, 0.1264], ["N", 0.1667, 0.1667, 0.1264], ["N", 0.3333, 0.5, 0.1264], ["N", 0.5, 0.8333, 0.1264], ["N", 0.5, 0.3333, 0.1264], ["N", 0.6667, 0.6667, 0.1264], ["N", 0.8333, 1.0, 0.1264], ["N", 0.6667, 0.1667, 0.1264], ["N", 0.8333, 0.5, 0.1264], ["N", 0.0, 0.8333, 0.1264], ["N", 1.0, 0.3333, 0.1264], ["Ga", 0.1667, 0.6667, 0.1689], ["Ga", 0.3333, 1.0, 0.1689], ["Ga", 0.1667, 0.1667, 0.1689], ["Ga", 0.3333, 0.5, 0.1689], ["Ga", 0.5, 0.8333, 0.1689], ["Ga", 0.5, 0.3333, 0.1689], ["Ga", 0.6667, 0.6667, 0.1689], ["Ga", 0.8333, 1.0, 0.1689], ["Ga", 0.6667, 0.1667, 0.1689], ["Ga", 0.8333, 0.5, 0.1689], ["Ga", 0.0, 0.8333, 0.1689], ["Ga", 1.0, 0.3333, 0.1689], ["N", 0.0, 0.5, 0.1827], ["N", 0.1667, 0.8333, 0.1827], ["N", 0.0, 0.0, 0.1827], ["N", 0.1667, 0.3333, 0.1827], ["N", 0.3333, 0.6667, 0.1827], ["N", 0.3333, 0.1667, 0.1827], ["N", 0.5, 0.5, 0.1827], ["N", 0.6667, 0.8333, 0.1827], ["N", 0.5, 0.0, 0.1827], ["N", 0.6667, 0.3333, 0.1827], ["N", 0.8333, 0.6667, 0.1827], ["N", 0.8333, 0.1667, 0.1827], ["Ga", 0.0, 0.5, 0.2251], ["Ga", 0.1667, 0.8333, 0.2251], ["Ga", 0.0, 0.0, 0.2251], ["Ga", 0.1667, 0.3333, 0.2251], ["Ga", 0.3333, 0.6667, 0.2251], ["Ga", 0.3333, 0.1667, 0.2251], ["Ga", 0.5, 0.5, 0.2251], ["Ga", 0.6667, 0.8333, 0.2251], ["Ga", 0.5, 0.0, 0.2251], ["Ga", 0.6667, 0.3333, 0.2251], ["Ga", 0.8333, 0.6667, 0.2251], ["Ga", 0.8333, 0.1667, 0.2251], ["N", 0.1667, 0.6667, 0.239], ["N", 0.3333, 1.0, 0.239], ["N", 0.1667, 0.1667, 0.239], ["N", 0.3333, 0.5, 0.239], ["N", 0.5, 0.8333, 0.239], ["N", 0.5, 0.3333, 0.239], ["N", 0.6667, 0.6667, 0.239], ["N", 0.8333, 1.0, 0.239], ["N", 0.6667, 0.1667, 0.239], ["N", 0.8333, 0.5, 0.239], ["N", 0.0, 0.8333, 0.239], ["N", 1.0, 0.3333, 0.239], ["H", 0.3333, 1.0, 0.2611], ["H", 0.1667, 0.1667, 0.2611], ["H", 0.3333, 0.5, 0.2611], ["H", 0.5, 0.8333, 0.2611], ["H", 0.6667, 0.6667, 0.2611], ["H", 0.6667, 0.1667, 0.2611], ["H", 0.8333, 0.5, 0.2611], ["H", 0.0, 0.8333, 0.2611], ["H", 1.0, 0.3333, 0.2611], ["O", 0.8881, 0.2912, 0.7484], ["P", 0.0823, 0.9135, 0.6674], ["P", 0.7509, 0.4963, 0.879], ["O", 0.5651, 0.9071, 0.8054], ["Hf", 0.656, 0.65, 0.6724], ["O", 0.9329, 0.2496, 0.6979], ["O", 0.1405, 0.7205, 0.7339], ["O", 0.1727, 0.3589, 0.9612], ["O", 0.3659, 0.7297, 0.7499], ["O", 0.2036, 0.5689, 0.6968], ["O", 0.1694, 0.3524, 0.647], ["Hf", 0.5485, 0.0825, 0.7325], ["O", 0.461, 0.1219, 0.9037], ["O", 0.9757, 0.0133, 0.8104], ["P", 0.7502, 0.7448, 0.7386], ["Hf", 0.9823, 0.8261, 0.9399], ["Hf", 0.8622, 0.8018, 0.8344], ["O", 0.4784, 0.52, 0.6481], ["O", 0.6115, 0.115, 0.7743], ["P", 0.0083, 0.3834, 0.7716], ["O", 0.2087, 0.7598, 0.7852], ["O", 0.3342, 0.1641, 0.9604], ["O", 0.709, 0.15, 0.824], ["O", 0.9841, 0.2359, 0.8588], ["O", 0.1485, 0.4486, 0.7567], ["Hf", 0.3646, 0.5492, 0.7412], ["O", 0.6148, 0.4894, 0.6985], ["O", 0.6115, 0.8067, 0.9643], ["O", 0.8519, 0.539, 0.9043], ["O", 0.598, 0.6532, 0.749], ["O", 0.7379, 0.9632, 0.9173], ["O", 0.4364, 0.1763, 0.713], ["O", 0.0593, 0.8718, 0.7659], ["Hf", 0.024, 0.0227, 0.7687], ["O", 0.1492, 0.9297, 0.9088], ["O", 0.621, 0.4001, 0.7637], ["O", 0.6758, 0.3513, 0.9608], ["O", 0.3307, 0.7591, 0.8432], ["O", 0.5018, 0.997, 0.6447], ["O", 0.2189, 0.1521, 0.7551], ["Hf", 0.4958, 0.5044, 0.8604], ["O", 0.1605, 0.4659, 0.9154], ["O", 0.7284, 0.061, 0.727], ["Hf", 0.2691, 0.1937, 0.7161], ["Hf", 0.9704, 0.6848, 0.7815], ["O", 0.8116, 0.1342, 0.96], ["O", 0.8218, 0.8742, 0.7574], ["O", 0.7739, 0.6155, 0.8583], ["P", 0.58, 0.0518, 0.8047], ["O", 0.825, 0.6533, 0.7423], ["O", 0.5139, 0.3952, 0.8281], ["O", 0.0345, 0.4868, 0.9596], ["P", 0.1655, 0.4849, 0.9485], ["O", 0.7851, 0.7332, 0.9211], ["O", 0.1776, 0.1435, 0.8848], ["Hf", 0.1253, 0.2971, 0.8894], ["O", 0.8306, 0.1858, 0.6455], ["O", 0.6514, 0.8249, 0.6489], ["O", 0.6663, 0.3067, 0.6485], ["O", 0.7297, 0.3651, 0.8638], ["Hf", 0.2577, 0.864, 0.8264], ["O", 0.9869, 0.2748, 0.7949], ["Hf", 0.7098, 0.4402, 0.7258], ["P", 0.8231, 0.1153, 0.9279], ["O", 0.8993, 0.4897, 0.7064], ["O", 0.5349, 0.6919, 0.8837], ["O", 0.3384, 0.6818, 0.647], ["O", 0.3703, 0.1793, 0.6485], ["O", 0.0057, 0.7807, 0.6856], ["O", 0.7911, 0.6642, 0.7995], ["O", 0.9838, 0.1308, 0.7364], ["Hf", 0.0714, 0.6362, 0.6918], ["O", 0.6765, 0.2519, 0.7033], ["O", 0.468, 0.985, 0.9605], ["O", 0.9926, 0.5114, 0.6516], ["O", 0.5542, 0.6465, 0.8271], ["O", 0.8691, 0.6494, 0.9639], ["O", 0.7874, 0.6447, 0.646], ["Hf", 0.8801, 0.1189, 0.8276], ["O", 0.3549, 0.9471, 0.7497], ["O", 0.7635, 0.9145, 0.8423], ["O", 0.3008, 0.4159, 0.8682], ["O", 0.9939, 0.9528, 0.6484], ["Hf", 0.3435, 0.0231, 0.939], ["O", 0.5746, 0.9776, 0.8692], ["P", 0.1394, 0.9932, 0.8793], ["O", 0.2382, 0.9812, 0.858], ["Hf", 0.5351, 0.8068, 0.8478], ["O", 0.1817, 0.8827, 0.6484], ["O", 0.4808, 0.6721, 0.6946], ["O", 0.31, 0.3915, 0.7096], ["Hf", 0.5694, 0.5072, 0.7931], ["O", 0.7633, 0.1957, 0.9109], ["Hf", 0.4966, 0.8313, 0.6697], ["P", 0.8811, 0.1751, 0.7264], ["O", 0.9657, 0.4904, 0.7808], ["O", 0.4431, 0.0412, 0.8159], ["Hf", 0.6254, 0.7591, 0.9258], ["O", 0.7609, 0.7841, 0.7067], ["O", 0.555, 0.5389, 0.9556], ["O", 0.3898, 0.4659, 0.7749], ["O", 0.298, 0.6229, 0.9578], ["Hf", 0.6204, 0.1605, 0.8815], ["Hf", 0.3025, 0.4961, 0.6719], ["Hf", 0.7036, 0.5091, 0.9392], ["O", 0.4781, 0.9636, 0.6974], ["Hf", 0.5011, 0.149, 0.6698], ["O", 0.159, 0.0335, 0.6894], ["Hf", 0.8429, 0.328, 0.6707], ["P", 0.2691, 0.79, 0.7539], ["O", 0.9744, 0.1719, 0.9187], ["O", 0.9729, 0.9631, 0.9617], ["O", 0.1621, 0.852, 0.9598], ["O", 0.605, 0.4578, 0.894], ["O", 0.0372, 0.7746, 0.8216], ["O", 0.9882, 0.905, 0.8691]]}, "definitions": "The barrier for holes is the channel's valence edge less the insulator's, and that for electrons is the insulator's conduction edge less the channel's. By our own rule, the glass's valence edge passes over one filled level for every 20 anions, which in oxides usually puts it 0.2 to 0.7 eV under the highest, and with nitrogen can put it further. Its conduction edge passes over up to as many empty levels that are spread over fewer than ten atoms.", "run_times": ["r²SCAN and HSE06 on the channel's crystal (4 atoms): 11 s on 16 vCPUs (Intel Xeon).", "melt, quench and vibrations of the glass with PET-MAD, 6 runs (104 atoms): 1,582 to 1,997 s each on 4 vCPUs (AMD EPYC).", "r²SCAN relaxation of the glass in the DFT code, 6 runs (104 atoms): 281 to 667 s each on 16 vCPUs (AMD EPYC, Intel Xeon).", "levels of the glass in the DFT code, once with HSE06 and twice with dielectric-dependent PBE0, 6 runs (104 atoms): 395 to 1,050 s each on 16 vCPUs (AMD EPYC, Intel Xeon).", "melt and quench of the insulator on the channel with PET-MAD, 10 runs (284 atoms): 604 to 2,083 s each on 16 vCPUs (AMD EPYC, Intel Xeon).", "r²SCAN relaxation of the stack in the DFT code, 10 runs (374 atoms): 382 to 933 s each on 16 vCPUs (AMD EPYC, Intel Xeon)."]}